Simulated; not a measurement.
{"series": "CH3CHCH2N(CH3)CH3* → CH3CHCH2* + N(CH3)2*, on the clean faces of conductors", "what_changes": "the face", "about": "These values are gathered from the members' own records, and the series may have further members that aren't given here. A pair of members is compared in the methods that have both. The methods disagree on it if two put it in opposite orders, each by more than any stated margin, and it's otherwise too close to tell if one is within that margin. Signs are counted likewise. A percentage is null where the mean size is within the margin. Agreement between methods doesn't show that they're right.", "quantities": [{"quantity": "the reaction's energy, in eV", "methods_and_checks": ["Plane-wave PAW DFT. rev-vdW-DF2 made the structures and vibrations, from starts that learned potentials proposed, and r²SCAN+rVV10, optB88-vdW and RPBE are single points on those structures. optB88-vdW is close kin to rev-vdW-DF2, so their agreement shows little, and RPBE has no dispersion, so it binds large fragments too weakly. A star marks what is adsorbed. Each fragment is alone in its cell on a clean face, where a film that grows is crowded and rough. Energies are electronic, with no zero-point energy unless they say so. Against 9 binding energies of H, O and small molecules on Ru, Rh and Ir, derived from measurements, the mean absolute error was 0.33 eV (29% of the mean size) in rev-vdW-DF2, 0.49 (43%) in r²SCAN+rVV10, 0.33 (29%) in optB88-vdW and 0.29 (25%) in RPBE. In rev-vdW-DF2, all of them were too strong. RPBE's error is mostly that of NH₃ and two alkanes, which it binds too weakly or not at all. In rev-vdW-DF2, 7 differences between them of over 0.2 eV (0.61 on average) were 25% off, and 100% had the right sign. So rev-vdW-DF2 missed our pass mark (0.2 eV and 25%, with differences under 50% off and 85% right in sign). Trends between faces are barely tested. No measured case had a halogen, a precursor or a large ligand, or was on Mo or a compound."], "members": [{"member": "Ni₂Al₃(10-11)", "rev-vdW-DF2": -0.87, "r²SCAN+rVV10": -0.87, "optB88-vdW": -0.94, "RPBE": -1.11}, {"member": "θ-CuAl₂(001)", "rev-vdW-DF2": -0.3, "r²SCAN+rVV10": -0.6, "optB88-vdW": -0.35, "RPBE": -0.4}, {"member": "θ-CuAl₂(101)", "rev-vdW-DF2": -0.14, "r²SCAN+rVV10": -0.22, "optB88-vdW": -0.2, "RPBE": -0.25}], "agreement": {"margin": 0.05, "all methods but RPBE": {"on_each_member's_sign": {"agree": 3, "disagree": 0}, "on_each_pair's_order": {"agree": 3, "disagree": 0}}, "all methods": {"on_each_member's_sign": {"agree": 3, "disagree": 0}, "on_each_pair's_order": {"agree": 3, "disagree": 0}}, "r²SCAN+rVV10 against rev-vdW-DF2": {"on_each_member's_sign": {"agree": 3, "disagree": 0}, "on_each_pair's_order": {"agree": 3, "disagree": 0}, "mean_difference": -0.127, "mean_absolute_difference_as_percent_of_the_mean_size": 29.0, "mean_absolute_difference_in_changes_between_members_as_percent_of_their_mean_size": 41.1}, "optB88-vdW against rev-vdW-DF2": {"on_each_member's_sign": {"agree": 3, "disagree": 0}, "on_each_pair's_order": {"agree": 3, "disagree": 0}, "mean_difference": -0.06, "mean_absolute_difference_as_percent_of_the_mean_size": 13.7, "mean_absolute_difference_in_changes_between_members_as_percent_of_their_mean_size": 2.7}, "RPBE against rev-vdW-DF2": {"on_each_member's_sign": {"agree": 3, "disagree": 0}, "on_each_pair's_order": {"agree": 3, "disagree": 0}, "mean_difference": -0.15, "mean_absolute_difference_as_percent_of_the_mean_size": 34.4, "mean_absolute_difference_in_changes_between_members_as_percent_of_their_mean_size": 19.2}}}, {"quantity": "the barrier, as the rise from the reactants to the highest of them, the top and the products, in eV", "methods_and_checks": ["Plane-wave PAW DFT. rev-vdW-DF2 made the structures and vibrations, from starts that learned potentials proposed, and r²SCAN+rVV10, optB88-vdW and RPBE are single points on those structures. optB88-vdW is close kin to rev-vdW-DF2, so their agreement shows little, and RPBE has no dispersion, so it binds large fragments too weakly. A star marks what is adsorbed. Each fragment is alone in its cell on a clean face, where a film that grows is crowded and rough. Energies are electronic, with no zero-point energy unless they say so. Against 15 barriers of small molecules on Ru, Rh, Ir and NiAl, derived from measurements (three are those of functionals that match molecular beams, one of them RPBE), the mean absolute error was 0.41 eV (46% of the mean size) in rev-vdW-DF2, 0.50 (55%) in r²SCAN+rVV10, 0.35 (39%) in optB88-vdW and 0.16 (18%) in RPBE. On average rev-vdW-DF2 put the 7 from the gas 0.56 eV (77%) too low, the 5 splittings on the surface 0.29 eV (31%) too low and the 3 recombinations 0.28 eV (22%) too high. In rev-vdW-DF2, 29 differences between them of over 0.2 eV (0.87 on average) were 58% off, and 86% had the right sign. So rev-vdW-DF2 missed our pass mark (0.2 eV and 25%, with differences under 50% off and 85% right in sign). RPBE met it. Trends between faces are barely tested. No measured case had a halogen, a precursor or a large ligand, or was on Mo or a silicide."], "members": [{"member": "Ni₂Al₃(10-11)", "rev-vdW-DF2": 1.19, "r²SCAN+rVV10": 1.29, "optB88-vdW": 1.13, "RPBE": 1.11}, {"member": "θ-CuAl₂(001)", "rev-vdW-DF2": 1.09, "r²SCAN+rVV10": 1.21, "optB88-vdW": 1.03, "RPBE": 1.0}, {"member": "θ-CuAl₂(101)", "rev-vdW-DF2": 1.13, "r²SCAN+rVV10": 1.07, "optB88-vdW": 1.1, "RPBE": 1.03}], "agreement": {"margin": 0.05, "all methods but RPBE": {"on_each_member's_sign": {"agree": 3, "disagree": 0}, "on_each_pair's_order": {"agree": 1, "disagree": 1, "too_close_to_tell": 1}}, "all methods": {"on_each_member's_sign": {"agree": 3, "disagree": 0}, "on_each_pair's_order": {"agree": 1, "disagree": 1, "too_close_to_tell": 1}}, "r²SCAN+rVV10 against rev-vdW-DF2": {"on_each_member's_sign": {"agree": 3, "disagree": 0}, "on_each_pair's_order": {"agree": 2, "disagree": 0, "too_close_to_tell": 1}, "mean_difference": 0.0533, "mean_absolute_difference_as_percent_of_the_mean_size": 8.2, "mean_absolute_difference_in_changes_between_members_as_percent_of_their_mean_size": 180.0}, "optB88-vdW against rev-vdW-DF2": {"on_each_member's_sign": {"agree": 3, "disagree": 0}, "on_each_pair's_order": {"agree": 1, "disagree": 0, "too_close_to_tell": 2}, "mean_difference": -0.05, "mean_absolute_difference_as_percent_of_the_mean_size": 4.4, "mean_absolute_difference_in_changes_between_members_as_percent_of_their_mean_size": 30.0}, "RPBE against rev-vdW-DF2": {"on_each_member's_sign": {"agree": 3, "disagree": 0}, "on_each_pair's_order": {"agree": 2, "disagree": 0, "too_close_to_tell": 1}, "mean_difference": -0.09, "mean_absolute_difference_as_percent_of_the_mean_size": 7.9, "mean_absolute_difference_in_changes_between_members_as_percent_of_their_mean_size": 20.0}}}]}